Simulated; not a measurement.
{"formula": "Cs2Rb2P2O7", "space_group": "C2/m", "property": "orbital make-up of the electronic states", "method": {"name": "r²SCAN, with Löwdin's projections of the states", "program": "our DFT code", "known_error": "In our tests on 61 crystals, our DFT code and VASP agreed within 0.05 eV on a centre and 1 point on a share nine times in ten, but another choice of orbitals often changes a share by 10 to 60% of itself, and typically moves a centre by 0.1 eV, or by 0.3 for an early metal's d and 0.7 for a metal's p."}, "notes": ["Our DFT code projects the states on free atoms' orbitals, made orthogonal by Löwdin's method, and our own script averages over energy, so counts and shares are approximate.", "A shell's centre is the mean energy of the middle 80% of its filled states, over all its element's atoms, and its marks are the means around their 10% and 90% points. Its count includes its share of the bonds, so a formally empty shell has one too.", "What a shell has below the lowest energy that is counted, as in the 2s bands of N, O and F, is left out, so its count can be short.", "Energies are from the valence-band top, and states are counted down to −12 eV, or −17 for Cs 5p and Rb 4p. A shell may have gaps between its marks, so its centre is a mean and needn't be a level. Weight in a distant band can pull a mark far out, and the centre too.", "The shares of the highest filled and the lowest empty state are means over any states that are degenerate with them. Those within 0.3 eV can differ, since a flatter band nearby can outweigh that state.", "The empty d shell of Cs isn't projected on, so the other atoms' shares take in part of that weight.", "These states are calculated without spin–orbit coupling, which would split Cs 5p and Rb 4p.", "The remaining notes are on the crystal's structure and ground state.", "The gap in r²SCAN is typically 20 to 30% too narrow, by our tests."], "caution": "Some of these results are doubtful; see the notes after them.", "values": {"filled_shells": {"Cs 5p": {"electrons_per_atom": 5.9, "centre_eV": -6.5, "lower_mark_eV": -6.7, "upper_mark_eV": -5.5}, "Rb 4p": {"electrons_per_atom": 6.0, "centre_eV": -9.36, "lower_mark_eV": -9.6, "upper_mark_eV": -8.8}, "P 3p": {"electrons_per_atom": 1.1, "centre_eV": -4.69, "lower_mark_eV": -9.3, "upper_mark_eV": -2.2}, "O 2p": {"electrons_per_atom": 5.1, "centre_eV": -2.23, "lower_mark_eV": -5.9, "upper_mark_eV": -0.2}}, "shares_within_0.3_eV_of_the_valence_band_top_percent": {"O 2p": 98, "the rest": 2}, "shares_within_0.3_eV_of_the_conduction_band_bottom_percent": {"O 2p": 2, "P 3p": 1, "the rest": 97}, "shares_of_the_highest_filled_state_percent": {"O 2p": 98, "the rest": 2}, "shares_of_the_lowest_empty_state_percent": {"O 2p": 1, "P 3p": 1, "the rest": 98}}, "structure": {"cell": {"a": 10.681, "b": 6.387, "c": 7.491, "beta": 105.29}, "sites": [["Cs", "4i", 0.3195, 0, 0.2929], ["Rb", "2a", 0, 0, 0], ["Rb", "2c", 0, 0, 0.5], ["P", "4i", 0.3831, 0, 0.8066], ["O", "2b", 0, 0.5, 0], ["O", "4i", 0.2546, 0, 0.8569], ["O", "8j", 0.0929, 0.3016, 0.2932]], "relaxed_in": "r²SCAN", "starting_structure": "a calculated one from the Open Quantum Materials Database"}, "ground_state": {"method": "r²SCAN", "program": "our DFT code", "energy_above_hull_meV_per_atom": 1, "magnetic_order": "none"}, "notes_on_the_results": {"notes": ["The highest energy at which Cs 5p holds most of the states is −6.27 eV, and the next band begins 0.10 eV above that. The highest energy at which Rb 4p holds most of the states is −8.92 eV, and the next band begins 1.95 eV above that.", "The rest of the states lies in shells that aren't named, such as most elements' outer s, or in no orbital, as between the atoms. At the conduction-band bottom it is so large that the named shells are a poor description. Most metals' empty p shells aren't projected on, so their neighbours' counts and shares take in part of that weight."]}, "run_times": {"this_property": ["Our DFT code, r²SCAN single point with density of states (13 atoms, 100 k-points, 800-point k-mesh for the density of states): 43 s on 16 vCPUs (Intel Xeon)."]}}